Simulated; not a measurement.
{"formula": "SrGe2B2O8", "space_group": "Pnma", "property": "elastic stiffness", "method": {"name": "r²SCAN, from the stresses under strains of about 1% with the atoms relaxed, at 0 K", "program": "dft", "known_error": "In our tests of r²SCAN on semiconductors and insulators without moments, the bulk modulus was typically 6% from the measured one (167 crystals), and the shear modulus 4%, mostly too high (57)."}, "notes": ["The constants are the independent ones, in Voigt's notation, with x along a and y in the plane of a and b.", "The first three moduli are a polycrystal's, as Hill's means of Reuss's and Voigt's bounds, and they give the sound speeds and the Debye temperature. The hydrostatic bulk modulus is a single crystal's, in the limit of zero pressure. The minimum conductivity is Cahill's estimate of what vibrations alone would carry in the same solid fully disordered, at high temperature, and isn't the crystal's.", "An elastically stable crystal can still have unstable vibrations.", "The remaining notes are on the crystal's structure and ground state.", "The gap in r²SCAN is typically 20 to 30% too narrow, by our tests."], "structure": {"cell": {"a": 8.271, "b": 8.116, "c": 9.175}, "sites": [["Sr", "4c", 0.1117, 0.25, 0.0702], ["Ge", "8d", 0.052, 0.0528, 0.6898], ["B", "8d", 0.2408, 0.0859, 0.4183], ["O", "4c", 0.3075, 0.25, 0.4357], ["O", "4c", 0.4697, 0.25, 0.8288], ["O", "8d", 0.108, 0.0862, 0.3145], ["O", "8d", 0.1246, 0.0267, 0.8674], ["O", "8d", 0.1951, 0.0038, 0.558]], "relaxed_in": "r²SCAN", "starting_structure": "a measured one from the Crystallography Open Database"}, "values": {"bulk_modulus_GPa": 95.0, "shear_modulus_GPa": 52.7, "young_modulus_GPa": 133, "poisson_ratio": 0.27, "elastically_stable": true, "elastic_constants_GPa": {"C11": 115, "C12": 81.0, "C13": 47.3, "C22": 205, "C23": 57.1, "C33": 197, "C44": 53.0, "C55": 65.9, "C66": 45.0}, "density_g_per_cm3": 4.13, "hydrostatic_bulk_modulus_GPa": 91.3, "bulk_modulus_bounds_GPa": [91.3, 98.7], "shear_modulus_bounds_GPa": [50.4, 54.9], "universal_anisotropy_index": 0.53, "bulk_over_shear_modulus": 1.8, "young_moduli_along_x_y_z_GPa": [79.9, 145, 174], "linear_compressibilities_along_x_y_z_per_TPa": [6.34, 1.51, 3.11], "longitudinal_sound_speed_km_per_s": 6.33, "transverse_sound_speed_km_per_s": 3.57, "mean_sound_speed_km_per_s": 3.97, "debye_temperature_K": 519, "minimum_lattice_thermal_conductivity_W_per_m_K": 1.4}, "ground_state": {"method": "r²SCAN", "program": "dft", "energy_above_hull_meV_per_atom": 6, "magnetic_order": "none"}, "run_times": {"this_property": ["r²SCAN relaxation in a fixed cell for the elastic constants, 7 runs (52 atoms, 36 k-points): from 14 s (1 step) to 52 s (6 steps) on 16 vCPUs (AMD EPYC), summing to 4.6 min."]}}